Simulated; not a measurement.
{"formula": "SrIn2As2", "space_group": "P6_3/mmc", "property": "the elastic constants, and the bulk, shear and Young's moduli", "method": {"name": "small strains, starting from the crystal as relaxed in MS2", "program": "VASP 6.6.1", "run_in": "MS2", "as_run": ["VASP strained the relaxed crystal, in MS2."], "in_general": "The cell is strained slightly along each independent direction, its atoms are relaxed, and the elastic constants are read from the stresses, in the ground state's own method and magnetic order. The moduli are Hill's means for a dense polycrystal at 0 K. They say how a perfect crystal gives at first, and nothing of when it yields or breaks. Our DFT code, VASP or ABINIT gives the forces and stresses, and our own scripts fit the constants to them. Outside our DFT code they also relax the atoms, and they correct VASP's stress for its cutoff."}, "notes": ["VASP strained the relaxed crystal, in MS2."], "values": {"bulk_modulus_in_GPa": 50, "shear_modulus_in_GPa": 31, "Young's_modulus_in_GPa": 77}, "structure": {"cell": {"a": 4.242, "c": 18.117}, "sites": [["Sr", "2a", 0, 0, 0], ["In", "4f", "1/3", "2/3", 0.1733], ["As", "4f", "1/3", "2/3", 0.6093]], "relaxed_in": "MS2", "starting_structure": "a calculated one from the Materials Project"}, "notes_on_the_results": {"notes": ["Elastic constants in GPa (atoms relaxed under strains of about 1%, x along a and y in the plane of a and b): C₁₁ = 93.1, C₁₂ = 26.4, C₁₃ = 28.7, C₃₃ = 92.1, C₄₄ = 29.0.", "A polycrystal, by Hill's mean: bulk modulus 49.6 GPa, shear modulus 31.2 GPa, Young's modulus 77.3 GPa, Poisson's ratio 0.24."]}, "run_times": {"this_calculation": ["The learned potential PET-OMat, finite-difference Hessian to precondition DFT's relaxation, 5 runs (10 atoms): 12 to 13 s each on 4 vCPUs, summing to 63 s.", "VASP, MS2 relaxation in a fixed cell for the elastic constants, 3 runs (10 atoms, 784 k-points): from 11 min to 18 min (both of those: 3 steps) on 16 vCPUs (AMD EPYC), summing to 41 min.", "VASP, MS2 relaxation in a fixed cell for the elastic constants, 2 runs (10 atoms, 784 k-points): 29 min (3 steps) and 31 min (4 steps) on 32 vCPUs (Intel Xeon).", "VASP, MS2 single point for the elastic constants (10 atoms, 784 k-points): 7.4 min on 16 vCPUs (AMD EPYC).", "Together these used 45 vCPU-hours."]}}